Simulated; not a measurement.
{"formula": "Sc2NiAl3", "space_group": "P6_3/mmc", "property": "orbital make-up of the electronic states", "method": {"name": "r²SCAN, with Löwdin's projections of the states", "program": "our DFT code", "known_error": "In our tests on 61 crystals, our DFT code and VASP agreed within 0.05 eV on a centre and 1 point on a share nine times in ten, but another choice of orbitals often changes a share by 10 to 60% of itself, and typically moves a centre by 0.1 eV, or by 0.3 for an early metal's d and 0.7 for a metal's p."}, "notes": ["Our DFT code projects the states on free atoms' orbitals, made orthogonal by Löwdin's method, and our own script averages over energy, so counts and shares are approximate.", "A shell's centre is the mean energy of the middle 80% of its filled states, over all its element's atoms, and its marks are the means around their 10% and 90% points. Its count includes its share of the bonds, so a formally empty shell has one too.", "Energies are from the Fermi level, and states are counted down to −12 eV, or −17 for Sc 3d and Al 3p. A shell may have gaps between its marks, so its centre is a mean and needn't be a level. Weight in a distant band can pull a mark far out, and the centre too.", "Densities of states are of both spins, and are converged to about 5%, except beside narrow peaks and in dips. Those at the Fermi level are averaged over about 0.1 eV, so beside a steep edge they take in its tail.", "The rest of the states lies in shells that aren't named, such as most elements' outer s, or in no orbital, as between the atoms. Most metals' empty p shells aren't projected on, so their neighbours' counts and shares take in part of that weight.", "The d shell of Sc is wide enough to take in part of the neighbours' states, so its weight in the filled states and at the Fermi level can be too high."], "caution": "The crystal's structure or ground state is in some doubt; see the notes after the results.", "structure": {"cell": {"a": 5.289, "c": 8.227}, "sites": [["Sc", "4f", "1/3", "2/3", 0.0616], ["Ni", "2a", 0, 0, 0], ["Al", "6h", 0.8344, 0.6688, 0.25]], "relaxed_in": "r²SCAN", "starting_structure": "a calculated one from the Alexandria database"}, "values": {"filled_shells": {"Sc 3d": {"electrons_per_atom": 1.9, "centre_eV": -1.69, "lower_mark_eV": -4.7, "upper_mark_eV": -0.2}, "Ni 3d": {"electrons_per_atom": 8.9, "centre_eV": -2.16, "lower_mark_eV": -3.1, "upper_mark_eV": -1.2}, "Al 3p": {"electrons_per_atom": 2.5, "centre_eV": -3.24, "lower_mark_eV": -7.0, "upper_mark_eV": -0.8}}, "states_at_the_fermi_level_per_eV_per_atom": 0.67, "mean_states_per_eV_per_atom_in_ranges_from_the_fermi_level": {"−1.5 to 0 eV": 0.6, "−0.3 to 0 eV": 0.53, "0 to 0.3 eV": 0.82, "0 to 1.5 eV": 0.63}, "shares_at_the_fermi_level_percent": {"Sc 3d": 57, "Ni 3d": 16, "Al 3p": 16, "the rest": 10}, "states_at_the_fermi_level_per_eV_per_atom_of_its_element": {"Sc 3d": 1.14, "Ni 3d": 0.66, "Al 3p": 0.22}}, "ground_state": {"method": "r²SCAN", "program": "our DFT code", "energy_above_hull_meV_per_atom": 13, "magnetic_order": "ferromagnetic", "kind_of_order_is_decided_in_this_method": false}, "notes_on_the_results": {"notes": ["Within 1.5 eV of the Fermi level the density of states, per eV and atom and averaged over about 0.1 eV, is highest (0.82) at the lower end of that range. Within 1.5 eV of the Fermi level it is lowest (0.37) at +1.25 eV.", "The remaining notes are on the crystal's structure and ground state.", "The magnetic order is undecided, since the lowest states are too close to rank with confidence. DFT often gives a metal weak moments that the real one lacks, so this one's may not be real."]}, "run_times": {"this_property": ["Our DFT code, r²SCAN single point with density of states (12 atoms, 320 k-points, 1,568-point k-mesh for the density of states, spin-polarised): 34 s on 16 vCPUs (AMD EPYC)."]}}